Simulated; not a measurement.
{"formula": "Fe2PS3", "space_group": "Pm", "property": "orbital make-up of the electronic states", "method": {"name": "r²SCAN, with Löwdin's projections of the states", "program": "our DFT code", "known_error": "In our tests on 61 crystals, our DFT code and VASP agreed within 0.05 eV on a centre and 1 point on a share nine times in ten, but another choice of orbitals often changes a share by 10 to 60% of itself, and typically moves a centre by 0.1 eV, or by 0.3 for an early metal's d and 0.7 for a metal's p."}, "notes": ["Our DFT code projects the states on free atoms' orbitals, made orthogonal by Löwdin's method, and our own script averages over energy, so counts and shares are approximate.", "A shell's centre is the mean energy of the middle 80% of its filled states, over all its element's atoms, and its marks are the means around their 10% and 90% points. Its count includes its share of the bonds, so a formally empty shell has one too.", "Energies are from the Fermi level, and states are counted down to −12 eV, or −17 for P 3p and S 3p. A shell may have gaps between its marks, so its centre is a mean and needn't be a level. Weight in a distant band can pull a mark far out, and the centre too.", "Densities of states are of both spins, and are converged to about 5%, except beside narrow peaks and in dips. Those at the Fermi level are averaged over about 0.1 eV, so beside a steep edge they take in its tail.", "The rest of the states lies in shells that aren't named, such as most elements' outer s, or in no orbital, as between the atoms. Most metals' empty p shells aren't projected on, so their neighbours' counts and shares take in part of that weight.", "The remaining notes are on the crystal's structure and ground state.", "Without a U, r²SCAN can turn an insulating sulfide or selenide with moments into a metal, as r²SCAN did GaV₄S₈ in our tests, though most such metals had no gap in HSE06 either.", "r²SCAN can give a metal moments that are too large, or that the real one lacks, and can choose the wrong order."], "values": {"filled_shells": {"Fe 3d": {"electrons_per_atom": 6.9, "centre_eV": -1.84, "lower_mark_eV": -4.8, "upper_mark_eV": -0.5}, "P 3p": {"electrons_per_atom": 3.4, "centre_eV": -4.02, "lower_mark_eV": -9.0, "upper_mark_eV": -1.5}, "S 3p": {"electrons_per_atom": 4.3, "centre_eV": -4.78, "lower_mark_eV": -8.0, "upper_mark_eV": -1.9}}, "states_at_the_fermi_level_per_eV_per_atom": 0.097, "mean_states_per_eV_per_atom_in_ranges_from_the_fermi_level": {"−1.5 to 0 eV": 0.97, "−0.3 to 0 eV": 0.43, "0 to 0.3 eV": 0.059, "0 to 1.5 eV": 0.19}, "shares_at_the_fermi_level_percent": {"Fe 3d": 53, "S 3p": 32, "P 3p": 10, "the rest": 4}, "states_at_the_fermi_level_per_eV_per_atom_of_its_element": {"Fe 3d": 0.15, "P 3p": 0.061, "S 3p": 0.063}}, "structure": {"cell": {"a": 4.535, "b": 3.284, "c": 5.467, "beta": 90.93}, "sites": [["Fe", "1a", 0, 0, 0], ["Fe", "1b", 0.4994, 0.5, 0.4999], ["P", "1a", 0.8105, 0, 0.37], ["S", "1a", 0.1818, 0, 0.6227], ["S", "1b", 0.2986, 0.5, 0.1231], ["S", "1b", 0.6975, 0.5, 0.8774]], "relaxed_in": "r²SCAN", "starting_structure": "a calculated one from the Open Quantum Materials Database"}, "ground_state": {"method": "r²SCAN", "program": "our DFT code", "energy_above_hull_meV_per_atom": 26, "magnetic_order": "antiferromagnetic"}, "notes_on_the_results": {"notes": ["Within 1.5 eV of the Fermi level the density of states, per eV and atom and averaged over about 0.1 eV, is highest (1.58) at −0.95 eV. It stays above half of that from −1.73 to −0.73 eV, which reaches beyond those 1.5 eV. Within 1.5 eV of the Fermi level it is lowest (0.052) at +0.20 eV."]}, "run_times": {"this_property": ["Our DFT code, r²SCAN single point with density of states (12 atoms, 352 k-points, 1,800-point k-mesh for the density of states, spin-polarised): 68 s on 16 vCPUs (AMD EPYC)."]}}